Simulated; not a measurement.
{"formula": "Ta2S", "space_group": "Pbcm", "property": "optical response and colour of a metal", "method": {"name": "r²SCAN", "program": "dft", "known_error": "In our tests on 21 metals, its reflectance near 633 nm missed the measured one by 4 percentage points in the median, but by 19 to 28 in copper, TiN and AuAl₂, and in an earlier test by 38 in VN."}, "notes": ["The spectrum is that of independent particles, without local fields or spin–orbit coupling. The free electrons' damping isn't calculated, but taken as 0.1 eV. The transitions between bands are smeared by 0.1 eV, and their lifetimes, which would smooth peaks and dips, are left out.", "A reflectance is a flat surface's at normal incidence, and the colour is that of its mirror reflection in daylight. They and ε are means over polarisations. The film is free-standing and has that mean ε, and the sunlight is AM1.5G. The sphere is far smaller than the wavelength, and a value for a range is a mean over photon energy.", "The lowest plasmon is taken as the first energy at which ε₁ rises through zero with an ε₂ under 2, or under 5 if that zero is sharp. The strongest peak of energy loss can lie far higher. Over 8 eV ε₁ often grazes zero, so the plasmon can be many eV wide, and another zero could have counted. Its energy hasn't been tested against measurement."], "values": {"unscreened_plasma_energy_of_free_electrons_eV": 1.61, "least_unscreened_plasma_energy_over_polarisations_eV": 1.31, "polarisation_of_plasmon_and_onset": "along b", "lowest_plasmon_eV": 22.52, "interband_onset_eV": null, "reflectance_percent": {"450 nm": 49, "550 nm": 52, "633 nm": 53, "650 nm": 54}, "permittivity_at_633_nm": {"ε1": 7.2, "ε2": 25}, "interband_ε2": {"0.5 eV": 36, "0.75 eV": 37, "1 eV": 29, "1.25 eV": 25, "1.5 eV": 26, "2 eV": 24, "3 eV": 15, "5 eV": 10}, "colour_CIELAB": {"L*": 78, "a*": 0, "b*": 3, "C*": 3}, "sunlight_absorbed_by_an_opaque_piece_percent": 47, "daylight_through_a_10_nm_film_percent": 20, "width_of_hyperbolic_range_eV": 0.0, "absorption_of_a_small_sphere_in_water_um2_per_um3": {"400 to 700 nm": 12, "700 to 1350 nm": 3.8}, "mean_interband_ε2_from_800_to_2500_nm": 30}, "structure": {"cell": {"a": 7.386, "b": 5.616, "c": 15.254}, "sites": [["Ta", "4d", 0.0088, 0.1329, 0.25], ["Ta", "4d", 0.3498, 0.8719, 0.25], ["Ta", "8e", 0.0956, 0.6045, 0.5908], ["Ta", "8e", 0.2822, 0.1044, 0.6545], ["S", "4c", 0.1778, 0.25, 0], ["S", "8e", 0.4126, 0.7334, 0.5982]], "relaxed_in": "r²SCAN", "starting_structure": "a measured one from the Crystallography Open Database"}, "ground_state": {"method": "r²SCAN", "program": "dft", "energy_above_hull_meV_per_atom": 27, "magnetic_order": "none"}, "notes_on_the_results": {"notes": ["The free electrons' plasma energy is 1.61 eV (1.5 along a, 1.9 along b and 1.3 along c). The plasmon is given for light polarised along b, where the crystal conducts best. That polarisation's ε₁ first rises through zero at 0.29 eV, but with an ε₂ of 49 that is too damped to count as a plasmon. The lowest zero that is sharp, or has little loss, is the plasmon at 22.52 eV.", "For light polarised along b, the ε₂ of the transitions between bands is already over 1 at 0.3 eV, the lowest energy that is looked at, so no onset is given. A clear window, in which it stays under 1 just above the plasmon, is looked for only where the plasmon lies under 5 eV.", "At 633 nm, depending on the polarisation, it reflects 51% along a, 55% along b and 54% along c, a contrast of 4 points.", "The absorption of a small sphere of it in water has no strong, clear peak between 0.5 and 5 eV, but rises to 39 μm² per μm³ by 5 eV. The sphere's plasmon needs ε₁ near −3.5 and a small ε₂.", "From 6.11 eV to 6.42 eV, ε₁ is negative for one polarisation and positive for another. But to count as hyperbolic it has to be larger in size than ε₂ in both, and no such range is 0.05 eV wide. Within that stretch it comes nearest at 6.20 eV, where ε is 0.43 + 9.8i along a, −0.17 + 12i along b and −0.47 + 11i along c.", "The remaining notes are on the crystal's structure and ground state.", "An estimate puts this formula's other structure higher. It rests on a stored DFT result in the DFT code's r²SCAN+rVV10, shifted by a fit to the scale of the DFT code's r²SCAN. Only the shift depends on a structure that a learned potential relaxed."]}, "run_times": {"this_property": ["r²SCAN single point with independent-particle optics (36 atoms, 96 k-points, 305 empty bands): 62 min on 16 vCPUs (AMD EPYC)."]}}